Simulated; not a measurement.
{"formula": "InSb", "space_group": "F-43m", "property": "the elastic constants, and the bulk, shear and Young's moduli", "method": {"name": "small strains, starting from the crystal as relaxed in BEEF-vdW", "program": "VASP 6.6.1", "run_in": "BEEF-vdW", "as_run": ["VASP strained the relaxed crystal, in BEEF-vdW."], "in_general": "The cell is strained slightly along each independent direction, its atoms are relaxed, and the elastic constants are read from the stresses, in the ground state's own method and magnetic order. The moduli are Hill's means for a dense polycrystal at 0 K. They say how a perfect crystal gives at first, and nothing of when it yields or breaks. Our DFT code, VASP or ABINIT gives the forces and stresses, and our own scripts fit the constants to them. Outside our DFT code they also relax the atoms, and they correct VASP's stress for its cutoff."}, "notes": ["VASP strained the relaxed crystal, in BEEF-vdW."], "structure": {"cell": {"a": 6.696}, "sites": [["In", "4a", 0, 0, 0], ["Sb", "4c", 0.25, 0.25, 0.25]], "relaxed_in": "BEEF-vdW", "starting_structure": "a measured one from the Crystallography Open Database"}, "values": {"bulk_modulus_in_GPa": 34, "shear_modulus_in_GPa": 18, "Young's_modulus_in_GPa": 46}, "notes_on_the_results": {"notes": ["Elastic constants in GPa (atoms relaxed under strains of about 2%): C₁₁ = 49.8, C₁₂ = 25.4, C₄₄ = 24.0.", "A polycrystal, by Hill's mean: bulk modulus 33.5 GPa, shear modulus 18.3 GPa, Young's modulus 46.4 GPa, Poisson's ratio 0.27."]}, "run_times": {"this_calculation": ["The learned potential PET-OMat, finite-difference Hessian to precondition DFT's relaxation, 2 runs (2 atoms): 10 s each on 4 vCPUs (AMD EPYC).", "VASP, BEEF-vdW relaxation in a fixed cell for the elastic constants, 2 runs (2 atoms, 17×17×17 k-mesh, 3 steps): 6.3 to 7.9 min each on 16 vCPUs.", "Together these used 3.8 vCPU-hours."]}}